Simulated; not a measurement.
{"film": "amorphous In–Ga–Zn oxide (In:Ga:Zn = 1:3:6)", "defect": "two H in an oxygen vacancy", "method": "Plane-wave PAW DFT in VASP 6.6.1, with the potentials In_d, Ga_d_GW, Zn, O and H, at 450 eV, in a periodic amorphous cell of about 72 metal atoms, made self-consistent at the one k-point (¼, ¼, ¼). Each run begins with a rough one in PBEsol, which in a charged cell gives a BRMIX warning, as it starts from neutral atoms. Every run is a single point at a structure that r²SCAN relaxed in our DFT code, in a cell that a learned potential had quenched. A defect's structure is a minimum from a search about one site. It needn't be the lowest there, nor its charge the stable one. The cell has one defect for about 100 O, and a uniform background cancels any charge. Its O are matched to the perfect film's by the least movement, which also names any vacant site, and a distance from the defect is from the nearest of that site and its H. r²SCAN and LAK are meta-GGAs, and HSE06 is a screened hybrid. A shift is a core electron's binding energy, as XPS sees it, less its element's mean in the perfect cell. An initial-state shift has no hole, and is that of the depth of r²SCAN's 1s level, for the metals too. A shift with the hole comes from the cost in total energy of taking an electron from one atom's O 1s, In 3d, Ga 2p or Zn 2p shell and out of the cell, while the valence electrons relax, without spin, and the atoms and the other core electrons are held. That cost less the 1s level's depth is set against its mean over eight O, or two atoms of that metal, drawn at random from the perfect cell, and the difference is added to the initial-state shift. A defect's cell is aligned with the perfect one on the levels of the half of the atoms that lie furthest from the defect. The atoms described are any hydroxyl's O, the nearest metal to any H on metal and, where electrons are trapped, the nearby metal or pair of metals whose spheres gain most s electrons in r²SCAN. Beside an H, those must also match the metals that hold the electrons in our DFT code. If that leaves no O or no metal, the most changed one is added, which is that within 4 Å whose 1s level the defect moves most, up or down. In, Ga and Zn count as bonded to O within 2.65, 2.35 and 2.5 Å, and to H within 2.45, 2.2 and 2.25, and H to O within 1.3.", "film's_making": "The film is modelled by 8 cubic, periodic and stoichiometric cells of 154 atoms, with no surface and no hydrogen of their own. A learned potential cooled each from a melt, at 10 K/ps from 1,900 to 700 K, at no pressure. r²SCAN relaxed the cells to zero pressure, though a cube keeps a shear stress of about 1 GPa, and aged them: it put a vacancy (neutral, and +2) or a proton at each O, or a hydride beside each metal atom, relaxed, undid that and relaxed again, and kept any form that was over 0.04 eV lower with no O–O or metal–metal bond. A wider search can still find lower ones. A sputtered or ALD film isn't made so, and its structure may differ.", "known_errors": "An initial-state shift can have the wrong sign beside a defect: in our first 450 or so defects, r²SCAN's hole added 0.4 to 1.0 eV at a hydroxyl, and took 0.3 to 1.0 eV from a metal with trapped electrons, 0.2 ± 0.1 from a hydride's metal and 0.1 ± 0.2 from an O beside a vacancy. Beside a charged defect that was alone, with no free carriers, the shifts would be roughly 0.2 eV higher for each positive charge and lower for each negative one, which can be 100% of them, and that isn't added. The few drawn atoms leave the zero of the shifts with a hole unsure by about 0.04 eV, or 8% of a shift of 0.5 eV. In five defects' cells, a cutoff of 600 eV or four k-points moved r²SCAN's shifts by at most 0.01 eV, or 2% of their mean size. Between gases, such shifts were within about 5% of those of PySCF with all electrons, though each metal had only two or three gases. No larger cell was tried, and no second code has repeated a film.", "lab_check": "Against hydroxyls' measured O 1s shifts in eight crystalline hydroxides and oxyhydroxides, r²SCAN's were 14% (0.16 eV) off on average, mostly too small, which passes our bar of 25%. LAK's and HSE06's were 12% off. In amorphous InGaZnO₄, ZnGa₂O₄ and ZnAl₂O₄, seven separations of O 1s from a metal's line, less the same in that metal's own oxide, were 92% (0.23 eV) off in r²SCAN, which misses that bar, though the sources themselves scatter by 0.1 to 0.3 eV. The shifts of metal–metal bonds in GaSe and InSe had the right sign and were 33% too small, but are too few for a test. No shift at a vacancy or a hydride was checked.", "series": "XPS shifts: pairs of H in oxygen vacancies in amorphous In–Ga–Zn oxide (In:Ga:Zn = 1:3:6)", "cell": {"name": "cell 6, site 96", "atoms_with_no_defect": "In7 Ga21 Zn42 O84", "side_Å": 12.43, "film's_density_g/cm³": 5.44}, "charge": "0", "hydrogen_is": "two H on metals", "metals_about_the_vacant_site_in_the_perfect_film": "In3Zn", "atoms_within_4_Å_of_the_defect_or_described_below,_by_their_numbers_in_this_cell,_xyz_in_Å": "the vacant site: -0.72 -0.61 -1.00; H 153: 0.00 0.00 0.00; H 154: -1.49 -0.55 -1.41; Zn 60: -2.99 -0.35 -0.78; In 6: 0.41 -1.64 0.73; In 1: -1.11 -0.04 -3.25; In 4: 1.39 0.56 -1.46; O 100: 2.28 -0.93 -0.14; O 106: -3.23 0.15 -3.20; O 145: -2.29 1.19 0.53; O 103: -3.48 -2.30 -1.40; O 126: -1.35 -2.80 0.36; O 79: -1.68 -2.25 -3.48; O 101: 0.97 -0.60 -3.12; O 93: -0.33 1.84 -2.10; In 5: -1.50 0.49 2.32; In 0: -1.63 -3.41 -1.65; O 134: -0.09 -1.03 2.69; Zn 30: -1.42 2.51 -0.59; O 121: 0.33 1.66 2.42; O 94: 2.21 2.01 0.08; Ga 18: -3.66 -1.70 -3.16; Ga 26: 1.23 2.84 1.45; Zn 28: 3.31 0.48 0.85; O 118: -4.75 0.13 -0.15; Zn 35: 1.23 0.33 3.49; O 77: 0.42 -4.16 -1.64; O 114: -0.05 3.83 0.47", "atoms": [{"line": "O 1s of atom 106", "is": "the most changed O within 4 Å", "neighbours_(and_how_many_O_each_metal_has)": "Ga at 1.90 Å (5 O), Zn at 1.95 Å (4 O), In at 2.13 Å (5 O), Zn at 2.48 Å (4 O)", "from_the_defect_Å": 2.6, "in_the_perfect_film": "Ga at 1.92 Å (5 O), Zn at 2.06 Å (4 O), In at 2.12 Å (6 O), Zn at 2.25 Å (5 O)", "moved_from_there_Å": 0.32, "initial-state_shift_in_r²SCAN_eV": -0.19, "of_which_the_change_from_the_perfect_film_eV": -0.34, "shift_with_the_hole_eV": {"r²SCAN": -0.36, "LAK": -0.36, "HSE06": -0.37}}, {"line": "In 3d of atom 6", "is": "the nearest metal to an H on metal", "neighbours": "O at 2.12, 2.14, 2.18 and 2.20 Å; H at 1.84 Å; nearest metal Zn at 3.24 Å", "from_the_defect_Å": 1.84, "in_the_perfect_film": "O at 2.12, 2.12, 2.12, 2.16 and 2.23 Å; nearest metal Ga at 3.24 Å", "moved_from_there_Å": 0.27, "initial-state_shift_in_r²SCAN_eV": 0.57, "of_which_the_change_from_the_perfect_film_eV": 0.29, "shift_with_the_hole_eV": {"r²SCAN": 0.39, "LAK": 0.39, "HSE06": 0.42}}, {"line": "Zn 2p of atom 60", "is": "the nearest metal to an H on metal", "neighbours": "O at 1.93, 2.11, 2.14 and 2.48 Å; H at 1.64 Å; nearest metal Ga at 2.82 Å", "from_the_defect_Å": 1.64, "in_the_perfect_film": "O at 2.04, 2.06, 2.08, 2.15 and 2.25 Å; nearest metal Ga at 2.84 Å", "moved_from_there_Å": 0.16, "initial-state_shift_in_r²SCAN_eV": 0.63, "of_which_the_change_from_the_perfect_film_eV": 0.42, "shift_with_the_hole_eV": {"r²SCAN": 0.33, "LAK": 0.35, "HSE06": 0.31}}], "other_atoms_within_4_Å": {"columns": "the atom (and its neighbours), its distance from the defect in Å, its initial-state shift in r²SCAN, and the change in that from the perfect film, in eV", "rows": ["In 1 (5 O and 1 H, was 6 O) 1.95 -0.21 0.05", "In 4 (5 O and 1 H, was 6 O) 2.10 0.11 0.09", "O 100 (In2Zn2) 2.47 0.17 -0.27", "O 145 (InZn3) 2.63 0.24 -0.04", "O 103 (InGaZn2) 2.64 -0.01 -0.06", "O 126 (In2Zn2) 2.66 0.02 0.28", "O 79 (In2GaZn) 2.68 -0.11 -0.06", "O 101 (In2Zn2) 2.72 -0.38 0.15", "O 93 (In2Zn2) 2.72 0.29 0.08", "In 5 (5 O) 2.81 -0.15 -0.03", "In 0 (5 O) 2.87 0.04 0.11", "O 134 (In2Zn2) 2.88 0.33 -0.01", "Zn 30 (4 O) 2.95 0.15 0.01", "O 121 (InGaZn) 2.95 -0.46 0.04", "O 94 (InGa2Zn) 2.99 0.65 0.01", "Ga 18 (5 O) 3.02 -0.26 -0.12", "Ga 26 (4 O) 3.41 0.16 0.00", "Zn 28 (4 O) 3.45 0.17 -0.07", "O 118 (Zn4) 3.57 0.04 0.21", "Zn 35 (4 O) 3.72 -0.38 -0.08", "O 77 (InGaZn) 3.78 0.28 0.03", "O 114 (Ga2Zn2) 3.86 0.83 -0.01"]}, "initial-state_shifts_in_r²SCAN_of_the_cell's_83_O": {"mean_change_from_the_perfect_film_of_the_14_within_4_Å_eV": 0.0, "greatest_eV": {"here": 1.1, "at_the_same_sites_in_the_perfect_film": 1.05}, "number_over_+0.8_eV": {"here": 3, "at_the_same_sites_in_the_perfect_film": 3}}, "mean_seconds_for_one_hole_on_16_vCPUs,_with_the_last_two_starting_from_r²SCAN's_orbitals": {"the start in PBEsol": 268, "r²SCAN": 354, "LAK": 460, "HSE06": 2793}, "run_times": ["r²SCAN ground state, with core levels and field gradients, in VASP, 2 runs (154 to 155 atoms): 434 to 516 s each on 16 vCPUs (AMD EPYC, Intel Xeon).", "single points with a core hole in r²SCAN, then LAK, then HSE06, in VASP, 3 runs (155 atoms): 3,178 to 4,548 s each on 16 vCPUs (AMD EPYC, Intel Xeon).", "LAK ground state, with core levels and field gradients, in VASP (155 atoms): 674 s on 16 vCPUs (AMD EPYC).", "HSE06 ground state, with core levels and field gradients, in VASP (155 atoms): 2,691 s on 16 vCPUs (AMD EPYC)."]}